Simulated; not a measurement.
{"material": "amorphous Zr₆₉Ca₁₉B₇P₅", "nominal_atomic_percent": {"B": 7.0, "Ca": 19.0, "P": 5.0, "Zr": 69.0}, "how_its_cells_were_made": "The learned potential PET-MAD-S 1.6 cooled 6 melts of about 100 atoms (starting temperature 3600 to 4100 K) at 99 to 110 K/ps, with its pressure corrected to DFT's, to 45% of their starting temperature, and then to 300 K in a few ps. VASP, in r²SCAN at one k-point, without spin, then relaxed each glass's atoms and volume at 0 K. So fast a quench leaves more disorder than a real glass has, and the composition may really crystallise or unmix.", "caution": "Some of these results are doubtful; see the notes after them.", "cell": "Number 4 of 6. One cell's values scatter about the glass's.", "atoms_in_the_cell": {"B": 7, "Ca": 19, "P": 5, "Zr": 69}, "structure": {"method": "A learned potential's quench, relaxed in r²SCAN by VASP.", "cubic_cell_side_angstrom": 13.539, "positions_angstrom": {"B": [[9.05, 1.69, 2.34], [0.77, 10.55, 9.4], [9.93, 1.98, 9.26], [3.7, 1.95, 2.1], [3.18, 1.11, 9.0], [3.28, 3.69, 11.16], [8.56, 1.82, 0.73]], "Ca": [[9.57, 11.81, 6.25], [6.28, 11.65, 10.62], [6.58, 7.69, 10.55], [5.25, 10.54, 2.9], [3.08, 12.16, 11.62], [9.07, 4.43, 1.75], [8.5, 6.73, 7.15], [1.39, 6.54, 0.49], [5.74, 9.89, 7.41], [5.69, 6.05, 0.39], [9.52, 11.48, 12.41], [9.59, 6.41, 11.97], [6.61, 12.96, 5.22], [4.11, 9.04, 12.83], [7.87, 9.18, 0.7], [8.11, 9.32, 4.47], [9.04, 9.85, 8.96], [6.46, 5.62, 4.5], [10.85, 7.61, 2.97]], "P": [[11.42, 0.05, 11.89], [7.72, 12.68, 8.33], [8.57, 4.01, 6.59], [11.82, 4.82, 10.58], [12.63, 1.57, 4.56]], "Zr": [[4.69, 13.44, 0.75], [13.3, 13.14, 2.62], [5.29, 0.33, 8.15], [10.1, 13.17, 9.6], [10.5, 0.3, 0.89], [0.07, 9.45, 1.68], [4.93, 2.07, 4.53], [0.95, 4.14, 11.64], [10.33, 0.36, 3.95], [6.14, 3.4, 7.39], [0.95, 9.71, 11.89], [2.16, 10.48, 3.98], [9.81, 2.22, 12.01], [2.23, 11.25, 1.18], [12.48, 11.59, 7.88], [7.47, 1.51, 10.0], [7.99, 2.46, 4.42], [11.69, 8.91, 13.3], [1.69, 2.33, 3.76], [4.06, 4.3, 2.64], [2.77, 6.24, 10.47], [11.45, 8.95, 6.38], [5.52, 4.48, 10.52], [6.35, 2.21, 1.86], [1.9, 5.59, 4.05], [4.02, 3.06, 13.33], [12.05, 4.5, 13.31], [12.88, 11.83, 13.42], [7.16, 0.5, 12.86], [12.87, 5.09, 3.19], [8.65, 4.12, 9.49], [11.03, 3.96, 7.96], [1.24, 3.51, 1.28], [4.76, 1.51, 10.98], [11.85, 2.61, 2.28], [13.06, 1.63, 13.14], [7.19, 3.41, 12.46], [11.97, 9.86, 10.4], [2.19, 6.75, 7.38], [0.68, 13.31, 5.76], [0.72, 1.52, 8.39], [3.25, 3.56, 8.82], [4.91, 6.23, 8.06], [11.19, 6.96, 9.0], [3.71, 8.0, 5.29], [0.3, 4.92, 8.78], [7.91, 13.04, 2.11], [2.94, 9.22, 9.3], [1.88, 1.55, 11.07], [3.08, 8.09, 2.52], [3.17, 13.36, 3.39], [0.1, 8.21, 8.6], [3.45, 4.39, 5.95], [3.03, 1.27, 6.48], [12.2, 2.18, 10.3], [13.43, 12.67, 10.45], [2.39, 12.4, 8.55], [13.21, 6.96, 11.36], [3.56, 11.82, 5.98], [10.74, 3.62, 5.02], [8.7, 1.47, 7.26], [12.55, 11.03, 4.82], [0.5, 8.14, 4.4], [1.97, 0.63, 0.72], [12.62, 6.2, 6.17], [0.22, 3.45, 6.12], [10.69, 11.1, 2.36], [11.59, 1.03, 7.09], [1.33, 10.0, 6.8]]}}, "density": {"method": "The volume that VASP's r²SCAN gave after the learned potential's quench.", "known_error": "Against 31 measured amorphous metals it was 3% high on average, and its root-mean-square error in a change was 9%.", "g_per_cm3": 4.88}, "resistivity": {"method": "Calculated by the Kubo–Greenwood formula, in r²SCAN without spin, by our plane-wave PAW DFT code, at 500 eV on a shifted 3×3×3 mesh. The formula's delta function is broadened to a half-width of 0.1 eV at 1/e of its height. The conductivity is averaged over the axes. The structure is VASP's relaxed one, with no thermal motion, so the temperature enters only by the Fermi function. Spin–orbit coupling, localisation beyond the cell, and a real sample's impurities, voids and surfaces are left out.", "known_error": "It narrowly missed our bar on 93 measured amorphous metals with under 40% of Mn, Fe and Co. It was about 10% low on average, and the root-mean-square error of the logarithm was 26% (32% among films), against 53% for one constant. By a split made afterwards, the 71 that are based on transition metals give 21% against 28%, with 83% of clearly different pairs in the right order, where our bar is 85%. All ten that measure over 300 µΩ cm came out at 0.4 to 0.7 of that. Only one of the 93 held nitrogen, and none was a boride or phosphide of an early transition metal.", "cautions": ["Some of these results are doubtful; see the notes after them."], "at_300_k_microohm_cm": 201.0, "at_other_broadenings_microohm_cm": {"0.05 eV": 204.0, "0.2 eV": 194.0, "0.4 eV": 187.0}, "notes_on_the_results": {"cautions": ["In this cell, the program found no broadening at which the conductivity is level at 300 K.", "The ten checked alloys that were calculated at over 200 µΩ cm came out at 0.5 to 1.4 of their measured values, and mostly too low."]}}, "density_of_states": {"method": "Our sums over the same levels, in r²SCAN without spin, by our plane-wave PAW DFT code, each broadened by exp(−x²/s²) with s = 0.15 eV, and counting both spins.", "known_error": "It wasn't checked against measurements. A measured Sommerfeld coefficient is larger than the bare one, by the electrons' coupling to vibrations and spins.", "at_the_fermi_level_per_ev_and_atom": 1.0}, "notes_on_the_results": {"caution": ["Some or all of this alloy's cells have partly unmixed, into domains about as wide as a cell. So the values can depend on the cell's size, and needn't be a uniform glass's."]}, "run_times": ["r²SCAN ground state and Kubo–Greenwood sums in our DFT code (100 atoms): 473 s on 16 vCPUs (AMD EPYC)."]}